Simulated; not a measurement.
{"formula": "TmNiSn", "space_group": "Pnma", "property": "optical response and colour of a metal", "method": {"name": "r²SCAN", "program": "our DFT code", "known_error": "In our tests on 21 metals, its reflectance near 633 nm missed the measured one by 4 percentage points in the median, but by 19 to 28 in copper, TiN and AuAl₂, and in an earlier test by 38 in VN."}, "notes": ["The spectrum is that of independent particles, without local fields or spin–orbit coupling. The free electrons' damping isn't calculated, but taken as 0.1 eV. The transitions between bands are smeared by 0.1 eV, and their lifetimes, which would smooth peaks and dips, are left out.", "A reflectance is a flat surface's at normal incidence, and the colour is that of its mirror reflection in daylight. They and ε are means over polarisations. The film is free-standing and has that mean ε, and the sunlight is AM1.5G. The sphere is far smaller than the wavelength, and a value for a range is a mean over photon energy.", "The 4f electrons of Tm are held in the core, so every transition from or to them is missing.", "The lowest plasmon is taken as the first energy at which ε₁ rises through zero with an ε₂ under 2, or under 5 if that zero is sharp. The strongest peak of energy loss can lie far higher. Over 8 eV ε₁ often grazes zero, so the plasmon can be many eV wide, and another zero could have counted. Its energy hasn't been tested against measurement.", "The remaining notes are on the crystal's structure and ground state.", "Tm is calculated as trivalent, with its 4f electrons held in the core, so their moment and levels are left out. Its PAW file is pslibrary's, regenerated with an added f projector that was set by agreement with VASP.", "The ground state's values with spin–orbit coupling are our DFT code's without it, plus the changes that VASP finds in r²SCAN, since our DFT code can't add it with our PAW files that hold 4f electrons in the core."], "structure": {"cell": {"a": 6.992, "b": 4.409, "c": 7.579}, "sites": [["Tm", "4c", 0.0132, 0.25, 0.2026], ["Ni", "4c", 0.298, 0.25, 0.9154], ["Sn", "4c", 0.1904, 0.25, 0.5871]], "relaxed_in": "r²SCAN", "starting_structure": "a calculated one from the Materials Project"}, "values": {"unscreened_plasma_energy_of_free_electrons_eV": 3.74, "least_unscreened_plasma_energy_over_polarisations_eV": 3.35, "polarisation_of_plasmon_and_onset": "along b", "lowest_plasmon_eV": 14.99, "interband_onset_eV": null, "reflectance_percent": {"450 nm": 43, "550 nm": 44, "633 nm": 50, "650 nm": 51}, "permittivity_at_633_nm": {"ε1": 1.8, "ε2": 16}, "interband_ε2": {"0.5 eV": 34, "0.75 eV": 18, "1 eV": 19, "1.25 eV": 20, "1.5 eV": 19, "2 eV": 16, "3 eV": 12, "5 eV": 8.8}, "colour_CIELAB": {"L*": 73, "a*": 5, "b*": 3, "C*": 5}, "sunlight_absorbed_by_an_opaque_piece_percent": 49, "daylight_through_a_10_nm_film_percent": 33, "width_of_hyperbolic_range_eV": 0.0, "absorption_of_a_small_sphere_in_water_um2_per_um3": {"400 to 700 nm": 17, "700 to 1350 nm": 6.8}, "mean_interband_ε2_from_800_to_2500_nm": 20}, "ground_state": {"method": "r²SCAN", "program": "our DFT code", "energy_above_hull_meV_per_atom": 0, "magnetic_order_without_4f_moments": "none"}, "notes_on_the_results": {"notes": ["The free electrons' plasma energy is 3.74 eV (3.4 along a, 4.4 along b and 3.3 along c). The plasmon is given for light polarised along b, where the crystal conducts best. That polarisation's ε₁ first rises through zero at 1.25 eV, but with an ε₂ of 9.5 that is too damped to count as a plasmon. The lowest zero that is sharp, or has little loss, is the plasmon at 14.99 eV.", "For light polarised along b, the ε₂ of the transitions between bands is already over 1 at 0.3 eV, the lowest energy that is looked at, so no onset is given. A clear window, in which it stays under 1 just above the plasmon, is looked for only where the plasmon lies under 5 eV.", "At 633 nm, by axis, ε is −5.5 + 13i along a, 3.2 + 11i along b and 7.8 + 25i along c. Depending on the polarisation, it reflects 57% along a, 40% along b and 53% along c, a contrast of 17 points.", "Between 0.5 and 5 eV, a small sphere of it in water absorbs with its most prominent peak at 1.24 eV, where its cross-section for each volume is 8.3 μm² per μm³ and ε is −0.52 + 9.7i for the polarisation that absorbs most. By 5 eV that cross-section has risen further, to 55. The sphere's plasmon needs ε₁ near −3.5 and a small ε₂.", "From 0.67 eV to 2.30 eV, ε₁ is negative for one polarisation and positive for another, and that is the widest of several such stretches. But to count as hyperbolic it has to be larger in size than ε₂ in both, and no such range is 0.05 eV wide. Within that stretch it comes nearest at 0.96 eV, where ε is 20 + 28i along a, −11 + 13i along b and −3.9 + 17i along c."]}, "run_times": {"this_property": ["Our DFT code, r²SCAN single point with independent-particle optics (12 atoms, 240 k-points, 108 empty bands): 33 min on 16 vCPUs (AMD EPYC)."]}}